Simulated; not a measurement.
{"formula": "CaLa2Ni6", "space_group": "P6/mmm", "property": "relaxed structure and formation energy", "method": {"name": "r²SCAN", "program": "dft", "known_error": "On magnetic metals in our tests, it missed measured formation enthalpies by 0.08 eV per atom and volumes by 2% on average. Its competing phases and elements may have used any of our builds. Put on one zero, their energies agreed within 0.13 meV per atom in nine of ten, but about one magnetic run in fifty ended in another state."}, "notes": ["A learned potential took the relaxation's first steps, and DFT finished it. No distortion of lower symmetry was looked for, except any that an order of spins or orbitals brings, so the crystal may be unstable against one.", "The hull is built from a list of measured and predicted phases of these elements, in the same method. Most of those were relaxed by a learned potential and then loosely by DFT, which in a few left the potential's cell as it was.", "In our tests the cohesive energies of 22 transition metals missed by 0.4 eV per atom on average, and a compound carries its elements' errors in proportion.", "The states at the Fermi level are averaged over about 0.1 eV.", "The formation energy is relative to fcc Ca, double hcp La and ferromagnetic fcc Ni.", "Our list of phases has no other structure of this formula, so none was compared."], "caution": "Some of these results are doubtful; see the notes after them.", "structure": {"cell": {"a": 6.914, "c": 4.056}, "sites": [["Ca", "1a", 0, 0, 0], ["La", "2c", "1/3", "2/3", 0], ["Ni", "6k", 0.3331, 0, 0.5]], "relaxed_in": "r²SCAN", "before_relaxation": {"source": "a calculated one from the Alexandria database", "space_group": "P6/mmm", "cell": {"a": 6.976, "c": 4.057}, "sites": [["Ca", "1a", 0, 0, 0], ["La", "2c", "1/3", "2/3", 0], ["Ni", "6k", 0.3335, 0, 0.5]]}}, "values": {"formation_energy_eV_per_atom": -0.194, "energy_above_hull_meV_per_atom": 45, "cohesive_energy_eV_per_atom": 4.4, "band_gap_eV": 0.0, "states_at_fermi_level_per_eV_per_atom": 0.37, "unenhanced_sommerfeld_coefficient_mJ_per_K2_per_mol_of_atoms": 0.86, "density_g_per_cm3": 6.63, "volume_Å3_per_atom": 18.65, "magnetic_order": "antiferromagnetic", "kind_of_order_is_decided_in_this_method": false, "net_moment_μB_per_formula_unit": 0.0, "dimensions_of_bonding": 3, "is_polar": false, "nearest_neighbours_Å": {"Ni–Ni": 2.3, "Ca–Ni": 3.07, "La–Ni": 3.07}, "neighbours": {"Ca": "12 Ni at 3.07 Å", "La": "12 Ni at 3.07 Å, 3 Ca at 3.99 Å and 5 La (3 at 3.99 and 2 at 4.06 Å)", "Ni": "3 Ni (2 at 2.30 and 1 at 2.31 Å), 2 Ca at 3.07 Å and 4 La at 3.07 Å"}, "lowest_mixture_of_other_formulas": [{"formula": "La7Ni16", "space_group": "I-42m", "share_of_atoms": 0.501, "formation_energy_eV_per_atom": -0.278, "structure_is_from": "the Materials Project"}, {"formula": "La2Ni7", "space_group": "P6_3/mmc", "share_of_atoms": 0.314, "formation_energy_eV_per_atom": -0.257, "structure_is_from": "the Materials Project"}, {"formula": "Ca3Ni2", "space_group": "C2/m", "share_of_atoms": 0.185, "formation_energy_eV_per_atom": -0.102, "structure_is_from": "our own calculations"}], "energy_above_that_mixture_meV_per_atom": 45}, "notes_on_the_results": {"notes": ["The relaxed crystal is itself among the listed phases, one from Alexandria.", "The magnetic order is undecided, since the lowest states are too close to rank with confidence. DFT often gives a metal weak moments that the real one lacks, so this one's may not be real."]}, "run_times": {"relaxation_and_ground_state": ["The learned potential PET-OMat, first guess at the structure, which DFT may not use (9 atoms): 10 s on 4 vCPUs (AMD EPYC).", "r²SCAN single point, 15 runs: from 5 s (9 atoms, 225 k-points, light settings) to 81 s (9 atoms, 225 k-points, spin-polarised, light settings) on 4 vCPUs, summing to 7.6 min.", "r²SCAN relaxation (9 atoms, 324 k-points, spin-polarised, 5 steps): 38 s on 4 vCPUs (Intel Xeon Platinum 8488C).", "r²SCAN single point with band energies (18 atoms, 294 k-points, bands at 78 k-points, spin-polarised): 5.3 min on 4 vCPUs (Intel Xeon Platinum 8259CL).", "Together these used 55 vCPU-minutes."]}}